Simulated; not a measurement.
{"formula": "AgP3O8", "space_group": "C2/m", "property": "effective masses", "method": {"name": "r²SCAN without spin–orbit coupling or phonons, as the bare bands' conductivity masses, averaged over each edge's carriers at 300 K", "program": "The DFT code and BoltzTraP2 26.3.1", "known_error": "We have no test on bands as narrow as its holes', whose masses depend strongly on the functional, and whose real carriers often hop as small polarons, while in our tests the electrons' masses of 12 semiconductors were 8% off HSE06's."}, "notes": ["A carrier's mass is the harmonic mean over directions.", "The distance to the next band is the least at one k-point, among the states within 0.1 eV of the edge.", "Coordinates of k are in the reciprocal axes of the conventional cell.", "The remaining notes are on the crystal's structure and ground state.", "r²SCAN puts Cu's and Ag's filled d levels too high, so such a compound's gap is typically 0.8 to 1.5 eV too narrow, and can close."], "values": {"electron_mass_mₑ": 0.56, "electron_masses_by_direction_mₑ": {"at 9° from [10−1]": 0.46, "along b": 0.57, "at 10° from [101]": 0.7}, "electron_density_of_states_mass_mₑ": 0.56, "effective_density_of_conduction_states_at_300_K_per_cm3": 1.1e+19, "conduction_bottom_at": "Γ", "distance_to_the_next_conduction_band_eV": 1.85, "hole_mass_mₑ": 12, "hole_masses_by_direction_mₑ": {"along [10−1]": 7.6, "along b": 14, "along [101]": 17}, "hole_density_of_states_mass_mₑ": 17, "effective_density_of_valence_states_at_300_K_per_cm3": 1.7e+21, "valence_top_at": "near k = (0.02, 0.34, −0.49)", "distance_to_the_next_valence_band_eV": 0.42}, "structure": {"cell": {"a": 7.595, "b": 4.857, "c": 7.734, "beta": 86.93}, "sites": [["Ag", "2a", 0, 0, 0], ["P", "2c", 0, 0, 0.5], ["P", "4i", 0.3412, 0, 0.689], ["O", "4i", 0.2129, 0, 0.5398], ["O", "4i", 0.2663, 0, 0.8689], ["O", "8j", 0.0369, 0.2436, 0.3437]], "relaxed_in": "r²SCAN", "starting_structure": "a calculated one from the Open Quantum Materials Database"}, "ground_state": {"method": "r²SCAN", "program": "dft", "energy_above_hull_meV_per_atom": 42, "magnetic_order": "none"}, "run_times": {"this_property": ["r²SCAN single point with band energies, 2 runs (12 atoms, 64 k-points): 9 s (bands at 1 k-point) and 15 s (bands at 115 k-points) on 4 vCPUs (AMD EPYC).", "r²SCAN single point with band energies, 4 runs (12 atoms, 64 k-points): from 8 s to 12 s (both of those: bands at 320 k-points) on 16 vCPUs (AMD EPYC), summing to 39 s.", "BoltzTraP2, band interpolation and Boltzmann transport (12 atoms, 3 bands, 538 irreducible k-points): 8 s on 4 vCPUs (AMD EPYC).", "Together these used 13 vCPU-minutes."]}}